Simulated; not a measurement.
{"formula": "MgIr2Si2", "space_group": "I4/mmm", "property": "Bader charges", "method": {"name": "r²SCAN, with Bader's analysis of the density", "program": "our DFT code", "known_error": "In our tests on over 100 crystals, our DFT code's and VASP's mean charges of an element differed by 0.01 e in the median, and by about 0.3 e at most, in perchlorates, where our DFT code's match a calculation with all the electrons."}, "notes": ["A Bader charge is not an oxidation state: in a salt it's usually smaller, and in an alloy it also counts how the atoms share the space.", "Our own script averages the atoms' charges, and gives any maximum of the density on a bond between two like atoms of a non-metal or metalloid to those atoms.", "Electrons between the atoms, as in an electride, count as an atom's unless the density has a maximum there.", "The values leave out spin–orbit coupling."], "caution": "The crystal's structure or ground state is in some doubt; see the notes after the results.", "values": {"mean_charges_e": {"Mg": 1.61, "Ir": -2.64, "Si": 1.84}, "mean_basin_volumes_Å3": {"Mg": 6.2, "Ir": 28.2, "Si": 7.7}}, "structure": {"cell": {"a": 3.679, "c": 11.501}, "sites": [["Mg", "2a", 0, 0, 0], ["Ir", "4e", 0, 0, 0.3804], ["Si", "4d", 0, 0.5, 0.25]], "relaxed_in": "r²SCAN", "starting_structure": "a calculated one from the Alexandria database"}, "ground_state": {"method": "r²SCAN", "program": "our DFT code", "energy_above_hull_meV_per_atom": 87, "magnetic_order": "none"}, "notes_on_the_results": {"notes": ["The remaining notes are on the crystal's structure and ground state.", "Another structure of this formula, one from Alexandria in space group P4/nmm, lies 59 meV per atom below the crystal."]}, "run_times": {"this_property": ["Our DFT code, r²SCAN single point with Bader charges (5 atoms, 1,125 k-points): 17 s on 4 vCPUs (Intel Xeon)."]}}